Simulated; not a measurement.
{"formula": "EuCO3", "space_group": "Pnma", "property": "Mössbauer parameters", "of": {"nucleus": "151Eu"}, "method": {"name": "r²SCAN", "program": "dft", "known_error": "In our tests its isomer shifts missed 26 measured ones by 1.3 mm/s on average, of a range of 14."}, "notes": ["The parameters are for atoms at rest. Velocities are for the γ ray of 21.54 keV. The coupling is eQVzz, for the ground level's tabulated quadrupole moment Q of +903 mb (Stone, IAEA, INDC(NDS)-0833, 2021).", "The isomer shift is against EuF₃, from the density at the nucleus by a straight line that is fitted to the measured shifts of 26 sites. It spreads the shifts of Eu(II) about half as widely again as they are measured. For Eu(III) it has held only in oxides and a fluoride. Beside Cl and Br, r²SCAN left that ion partly divalent, and its shift 4 mm/s too low. We haven't compared this nucleus's calculated couplings with measured ones.", "Spin–orbit coupling is left out, which can move the gradients at and beside Eu. In our tests it moved some heavy elements' by next to nothing, and Bi's in Bi₂Se₃ by over half.", "The gradients are those of the magnetic state, whose order, uneven filling of the orbitals or slight distortion can give a site a gradient or an asymmetry that the structure's symmetry forbids.", "The line was fitted to shifts from −13.6 to +0.8 mm/s, so one outside that range may be further off.", "The remaining notes are on the crystal's structure and ground state.", "r²SCAN can make the volume of a compound of divalent Eu 5% too small.", "Going by its formulas, the lowest mixture of competing phases holds more trivalent Eu than the crystal does. r²SCAN binds that ion too weakly, and so puts the crystal too low against that mixture, by up to about 120 meV per atom.", "r²SCAN puts europium's filled 4f states too high, so the real gap may be much wider than r²SCAN's.", "r²SCAN can choose the wrong magnetic order, or give one to a crystal that really has none."], "caution": "The crystal's structure or ground state is in some doubt; see the notes after the results.", "values": {"sites": {"Eu": {"isomer_shift_mm_per_s": -14.6, "quadrupole_coupling_mm_per_s": 3.31, "Vzz_1e21_V_per_m2": 2.64, "asymmetry": 0.14, "Vzz_axis": "at 47° to its shortest bond (to O)"}}}, "structure": {"cell": {"a": 5.95, "b": 5.102, "c": 8.443}, "sites": [["Eu", "4c", 0.2448, 0.25, 0.0842], ["C", "4c", 0.0863, 0.25, 0.7426], ["O", "4c", 0.0955, 0.25, 0.5903], ["O", "8d", 0.0872, 0.0314, 0.8192]], "relaxed_in": "r²SCAN", "starting_structure": "a calculated one from the Materials Project"}, "ground_state": {"method": "r²SCAN", "program": "dft", "energy_above_hull_meV_per_atom": 0, "magnetic_order": "ferromagnetic"}, "notes_on_the_results": {"notes": ["No hyperfine field is given, since in our tests at Eu and Gd its contact part was 3 to 8 times the whole measured field.", "The remaining notes are on the crystal's structure and ground state.", "Learned potentials relaxed some other structures of this formula and put them higher, and DFT didn't calculate them, so one may still be lower."]}, "run_times": {"this_property": ["r²SCAN single point with electric field gradients (20 atoms, 192 k-points, spin-polarised): 28 s on 16 vCPUs (AMD EPYC)."]}}